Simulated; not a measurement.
{"series": "On α-AlF₃(01-12) at its fivefold site, one Al atom takes one CF₃COO after another", "what_changes": "their number", "about": "These values are gathered from the members' own records, and the series may have further members that aren't given here. A pair of members is compared in the methods that have both. The methods disagree on it if two put it in opposite orders, each by more than any stated margin, and it's otherwise too close to tell if one is within that margin. Signs are counted likewise. A percentage is null where the mean size is within the margin. Agreement between methods doesn't show that they're right.", "quantities": [{"quantity": "the energy to take up the last ligand from its acid, in eV", "methods_and_checks": ["A model of a step in thermal atomic layer etching. Materials and reagents are varied systematically, so this pair needn't be a known or workable etch. Each value is the energy of its equation's right side less the left, so a large positive one is a very unfavourable step. What isn't in square brackets is a gas. Each gas is the one written molecule, though some would condense or form dimers, as those of Al and Ga do strongly. Plane-wave PAW DFT, with no zero-point terms. Learned potentials proposed the structures, r²SCAN+rVV10 converged them, and any other method is a single point on those. RPBE has no dispersion term, so can put a state that dispersion binds, as it does a large adsorbed molecule, far too high. This sort missed our check against the temperatures at which chlorosilanes and TiCl₄ begin to etch fluoride powders, which tests only an order. Over 17 cases, the energy of an atom's whole removal from one flat face in r²SCAN+rVV10 put 28 of 38 like pairs (74%) in the measured order, where the mark was 75% and chance gives 50%. Those cases rest on seven slabs, and no other ligand or sort of surface was tested. With two or more ligands on the atom, one search alone can miss a far lower form. "], "members": [{"member": "1", "note": "[surface] + CF₃COOH → [Al with 1 CF₃COO] + HF.", "r²SCAN+rVV10": -1.06, "HSE06-D3(BJ)": -1.0, "rev-vdW-DF2": -0.91, "RPBE": -0.36, "ωB97M-V": -1.07}, {"member": "2", "note": "[Al with 1 CF₃COO] + CF₃COOH → [Al with 2 CF₃COO] + HF. By a learned potential, the surface with 2 CF₃COO on its Al atom and 2 F fewer is metastable by about 1.4 eV.", "r²SCAN+rVV10": 0.22, "HSE06-D3(BJ)": 0.52, "rev-vdW-DF2": 0.38, "RPBE": 1.37, "ωB97M-V": 0.19}, {"member": "3", "note": "[Al with 2 CF₃COO] + CF₃COOH → [Al with 3 CF₃COO] + HF. By a learned potential, the surface with 3 CF₃COO on its Al atom and 3 F fewer is metastable by about 2.3 eV.", "r²SCAN+rVV10": 0.94, "HSE06-D3(BJ)": 0.93, "rev-vdW-DF2": 0.95, "RPBE": 1.23, "ωB97M-V": 0.95}], "agreement": {"margin": 0.03, "all methods but RPBE": {"on_each_member's_sign": {"agree": 3, "disagree": 0}, "on_each_pair's_order": {"agree": 3, "disagree": 0}}, "all methods": {"on_each_member's_sign": {"agree": 3, "disagree": 0}, "on_each_pair's_order": {"agree": 2, "disagree": 1}}, "HSE06-D3(BJ) against r²SCAN+rVV10": {"on_each_member's_sign": {"agree": 3, "disagree": 0}, "on_each_pair's_order": {"agree": 3, "disagree": 0}, "mean_difference": 0.117, "mean_absolute_difference_as_percent_of_the_mean_size": 16.7, "mean_absolute_difference_in_changes_between_members_as_percent_of_their_mean_size": 15.5}, "rev-vdW-DF2 against r²SCAN+rVV10": {"on_each_member's_sign": {"agree": 3, "disagree": 0}, "on_each_pair's_order": {"agree": 3, "disagree": 0}, "mean_difference": 0.107, "mean_absolute_difference_as_percent_of_the_mean_size": 14.4, "mean_absolute_difference_in_changes_between_members_as_percent_of_their_mean_size": 7.5}, "ωB97M-V against r²SCAN+rVV10": {"on_each_member's_sign": {"agree": 3, "disagree": 0}, "on_each_pair's_order": {"agree": 3, "disagree": 0}, "mean_difference": -0.01, "mean_absolute_difference_as_percent_of_the_mean_size": 2.3, "mean_absolute_difference_in_changes_between_members_as_percent_of_their_mean_size": 2.0}, "RPBE against r²SCAN+rVV10": {"on_each_member's_sign": {"agree": 3, "disagree": 0}, "on_each_pair's_order": {"agree": 2, "disagree": 1}, "mean_difference": 0.713, "mean_absolute_difference_as_percent_of_the_mean_size": 96.4, "mean_absolute_difference_in_changes_between_members_as_percent_of_their_mean_size": 43.0}}}, {"quantity": "the energy for the atom to leave with its ligands, in eV", "methods_and_checks": ["A model of a step in thermal atomic layer etching. Materials and reagents are varied systematically, so this pair needn't be a known or workable etch. Each value is the energy of its equation's right side less the left, so a large positive one is a very unfavourable step. What isn't in square brackets is a gas. Each gas is the one written molecule, though some would condense or form dimers, as those of Al and Ga do strongly. Plane-wave PAW DFT, with no zero-point terms. Learned potentials proposed the structures, r²SCAN+rVV10 converged them, and any other method is a single point on those. RPBE has no dispersion term, so can put a state that dispersion binds, as it does a large adsorbed molecule, far too high. This sort missed our check against the temperatures at which chlorosilanes and TiCl₄ begin to etch fluoride powders, which tests only an order. Over 17 cases, the energy of an atom's whole removal from one flat face in r²SCAN+rVV10 put 28 of 38 like pairs (74%) in the measured order, where the mark was 75% and chance gives 50%. Those cases rest on seven slabs, and no other ligand or sort of surface was tested. With two or more ligands on the atom, one search alone can miss a far lower form. "], "members": [{"member": "1", "note": "[Al with 1 CF₃COO] → [vacancy] + AlF₂(CF₃COO). In r²SCAN+rVV10 the vacancy can heal by 0.7 eV.", "r²SCAN+rVV10": 6.52, "HSE06-D3(BJ)": 6.0, "rev-vdW-DF2": 5.51, "RPBE": 3.53, "ωB97M-V": 6.33}, {"member": "2", "note": "[Al with 2 CF₃COO] → [vacancy] + AlF(CF₃COO)₂. By a learned potential, the surface with 2 CF₃COO on its Al atom and 2 F fewer is metastable by about 1.4 eV. In r²SCAN+rVV10 the vacancy can heal by 0.7 eV.", "r²SCAN+rVV10": 6.45, "HSE06-D3(BJ)": 5.64, "rev-vdW-DF2": 5.33, "RPBE": 2.45, "ωB97M-V": 6.3}, {"member": "3", "note": "[Al with 3 CF₃COO] → [vacancy] + Al(CF₃COO)₃. By a learned potential, the surface with 3 CF₃COO on its Al atom and 3 F fewer is metastable by about 2.3 eV. In r²SCAN+rVV10 the vacancy can heal by 0.7 eV.", "r²SCAN+rVV10": 5.52, "HSE06-D3(BJ)": 4.74, "rev-vdW-DF2": 4.46, "RPBE": 1.47, "ωB97M-V": 5.36}], "agreement": {"margin": 0.03, "all methods but RPBE": {"on_each_member's_sign": {"agree": 3, "disagree": 0}, "on_each_pair's_order": {"agree": 2, "disagree": 0, "too_close_to_tell": 1}}, "all methods": {"on_each_member's_sign": {"agree": 3, "disagree": 0}, "on_each_pair's_order": {"agree": 2, "disagree": 0, "too_close_to_tell": 1}}, "HSE06-D3(BJ) against r²SCAN+rVV10": {"on_each_member's_sign": {"agree": 3, "disagree": 0}, "on_each_pair's_order": {"agree": 3, "disagree": 0}, "mean_difference": -0.703, "mean_absolute_difference_as_percent_of_the_mean_size": 11.4, "mean_absolute_difference_in_changes_between_members_as_percent_of_their_mean_size": 29.0}, "rev-vdW-DF2 against r²SCAN+rVV10": {"on_each_member's_sign": {"agree": 3, "disagree": 0}, "on_each_pair's_order": {"agree": 3, "disagree": 0}, "mean_difference": -1.06, "mean_absolute_difference_as_percent_of_the_mean_size": 17.3, "mean_absolute_difference_in_changes_between_members_as_percent_of_their_mean_size": 11.0}, "ωB97M-V against r²SCAN+rVV10": {"on_each_member's_sign": {"agree": 3, "disagree": 0}, "on_each_pair's_order": {"agree": 2, "disagree": 0, "too_close_to_tell": 1}, "mean_difference": -0.167, "mean_absolute_difference_as_percent_of_the_mean_size": 2.7, "mean_absolute_difference_in_changes_between_members_as_percent_of_their_mean_size": 4.0}, "RPBE against r²SCAN+rVV10": {"on_each_member's_sign": {"agree": 3, "disagree": 0}, "on_each_pair's_order": {"agree": 3, "disagree": 0}, "mean_difference": -3.68, "mean_absolute_difference_as_percent_of_the_mean_size": 59.7, "mean_absolute_difference_in_changes_between_members_as_percent_of_their_mean_size": 106.0}}}, {"quantity": "the energy of the whole removal from this site, in eV", "methods_and_checks": ["A model of a step in thermal atomic layer etching. Materials and reagents are varied systematically, so this pair needn't be a known or workable etch. Each value is the energy of its equation's right side less the left, so a large positive one is a very unfavourable step. What isn't in square brackets is a gas. Each gas is the one written molecule, though some would condense or form dimers, as those of Al and Ga do strongly. Plane-wave PAW DFT, with no zero-point terms. Learned potentials proposed the structures, r²SCAN+rVV10 converged them, and any other method is a single point on those. RPBE has no dispersion term, so can put a state that dispersion binds, as it does a large adsorbed molecule, far too high. This sort missed our check against the temperatures at which chlorosilanes and TiCl₄ begin to etch fluoride powders, which tests only an order. Over 17 cases, the energy of an atom's whole removal from one flat face in r²SCAN+rVV10 put 28 of 38 like pairs (74%) in the measured order, where the mark was 75% and chance gives 50%. Those cases rest on seven slabs, and no other ligand or sort of surface was tested. With two or more ligands on the atom, one search alone can miss a far lower form. "], "members": [{"member": "1", "note": "[surface] + CF₃COOH → [vacancy] + AlF₂(CF₃COO) + HF. In r²SCAN+rVV10 the vacancy can heal by 0.7 eV.", "r²SCAN+rVV10": 5.46, "HSE06-D3(BJ)": 5.0, "rev-vdW-DF2": 4.6, "RPBE": 3.16, "ωB97M-V": 5.25}, {"member": "2", "note": "[surface] + 2 CF₃COOH → [vacancy] + AlF(CF₃COO)₂ + 2 HF. In r²SCAN+rVV10 the vacancy can heal by 0.7 eV.", "r²SCAN+rVV10": 5.61, "HSE06-D3(BJ)": 5.16, "rev-vdW-DF2": 4.8, "RPBE": 3.46, "ωB97M-V": 5.41}, {"member": "3", "note": "[surface] + 3 CF₃COOH → [vacancy] + Al(CF₃COO)₃ + 3 HF. In r²SCAN+rVV10 the vacancy can heal by 0.7 eV.", "r²SCAN+rVV10": 5.62, "HSE06-D3(BJ)": 5.19, "rev-vdW-DF2": 4.88, "RPBE": 3.71, "ωB97M-V": 5.42}], "agreement": {"margin": 0.03, "all methods but RPBE": {"on_each_member's_sign": {"agree": 3, "disagree": 0}, "on_each_pair's_order": {"agree": 2, "disagree": 0, "too_close_to_tell": 1}}, "all methods": {"on_each_member's_sign": {"agree": 3, "disagree": 0}, "on_each_pair's_order": {"agree": 2, "disagree": 0, "too_close_to_tell": 1}}, "HSE06-D3(BJ) against r²SCAN+rVV10": {"on_each_member's_sign": {"agree": 3, "disagree": 0}, "on_each_pair's_order": {"agree": 2, "disagree": 0, "too_close_to_tell": 1}, "mean_difference": -0.447, "mean_absolute_difference_as_percent_of_the_mean_size": 8.0, "mean_absolute_difference_in_changes_between_members_as_percent_of_their_mean_size": 18.8}, "rev-vdW-DF2 against r²SCAN+rVV10": {"on_each_member's_sign": {"agree": 3, "disagree": 0}, "on_each_pair's_order": {"agree": 2, "disagree": 0, "too_close_to_tell": 1}, "mean_difference": -0.803, "mean_absolute_difference_as_percent_of_the_mean_size": 14.4, "mean_absolute_difference_in_changes_between_members_as_percent_of_their_mean_size": 75.0}, "ωB97M-V against r²SCAN+rVV10": {"on_each_member's_sign": {"agree": 3, "disagree": 0}, "on_each_pair's_order": {"agree": 2, "disagree": 0, "too_close_to_tell": 1}, "mean_difference": -0.203, "mean_absolute_difference_as_percent_of_the_mean_size": 3.7, "mean_absolute_difference_in_changes_between_members_as_percent_of_their_mean_size": 6.2}, "RPBE against r²SCAN+rVV10": {"on_each_member's_sign": {"agree": 3, "disagree": 0}, "on_each_pair's_order": {"agree": 2, "disagree": 0, "too_close_to_tell": 1}, "mean_difference": -2.12, "mean_absolute_difference_as_percent_of_the_mean_size": 38.1, "mean_absolute_difference_in_changes_between_members_as_percent_of_their_mean_size": 243.7}}}, {"quantity": "the energy of the whole removal from the bulk crystal, in eV", "methods_and_checks": ["A model of a step in thermal atomic layer etching. Materials and reagents are varied systematically, so this pair needn't be a known or workable etch. Each value is the energy of its equation's right side less the left, so a large positive one is a very unfavourable step. What isn't in square brackets is a gas. Each gas is the one written molecule, though some would condense or form dimers, as those of Al and Ga do strongly. Plane-wave PAW DFT, with no zero-point terms. Learned potentials proposed the structures, r²SCAN+rVV10 converged them, and any other method is a single point on those. RPBE has no dispersion term, so can put a state that dispersion binds, as it does a large adsorbed molecule, far too high. This sort missed our check against the temperatures at which chlorosilanes and TiCl₄ begin to etch fluoride powders, which tests only an order. Over 17 cases, the energy of an atom's whole removal from one flat face in r²SCAN+rVV10 put 28 of 38 like pairs (74%) in the measured order, where the mark was 75% and chance gives 50%. Those cases rest on seven slabs, and no other ligand or sort of surface was tested. With two or more ligands on the atom, one search alone can miss a far lower form. "], "members": [{"member": "1", "note": "[Al's share of the crystal] + CF₃COOH → AlF₂(CF₃COO) + HF.", "r²SCAN+rVV10": 3.19, "HSE06-D3(BJ)": 2.91, "rev-vdW-DF2": 2.68, "RPBE": 1.74, "ωB97M-V": 3.05}, {"member": "2", "note": "[Al's share of the crystal] + 2 CF₃COOH → AlF(CF₃COO)₂ + 2 HF.", "r²SCAN+rVV10": 3.34, "HSE06-D3(BJ)": 3.06, "rev-vdW-DF2": 2.88, "RPBE": 2.04, "ωB97M-V": 3.2}, {"member": "3", "note": "[Al's share of the crystal] + 3 CF₃COOH → Al(CF₃COO)₃ + 3 HF.", "r²SCAN+rVV10": 3.35, "HSE06-D3(BJ)": 3.1, "rev-vdW-DF2": 2.95, "RPBE": 2.29, "ωB97M-V": 3.21}], "agreement": {"margin": 0.03, "all methods but RPBE": {"on_each_member's_sign": {"agree": 3, "disagree": 0}, "on_each_pair's_order": {"agree": 2, "disagree": 0, "too_close_to_tell": 1}}, "all methods": {"on_each_member's_sign": {"agree": 3, "disagree": 0}, "on_each_pair's_order": {"agree": 2, "disagree": 0, "too_close_to_tell": 1}}, "HSE06-D3(BJ) against r²SCAN+rVV10": {"on_each_member's_sign": {"agree": 3, "disagree": 0}, "on_each_pair's_order": {"agree": 2, "disagree": 0, "too_close_to_tell": 1}, "mean_difference": -0.27, "mean_absolute_difference_as_percent_of_the_mean_size": 8.2, "mean_absolute_difference_in_changes_between_members_as_percent_of_their_mean_size": 18.7}, "rev-vdW-DF2 against r²SCAN+rVV10": {"on_each_member's_sign": {"agree": 3, "disagree": 0}, "on_each_pair's_order": {"agree": 2, "disagree": 0, "too_close_to_tell": 1}, "mean_difference": -0.457, "mean_absolute_difference_as_percent_of_the_mean_size": 13.9, "mean_absolute_difference_in_changes_between_members_as_percent_of_their_mean_size": 68.7}, "ωB97M-V against r²SCAN+rVV10": {"on_each_member's_sign": {"agree": 3, "disagree": 0}, "on_each_pair's_order": {"agree": 2, "disagree": 0, "too_close_to_tell": 1}, "mean_difference": -0.14, "mean_absolute_difference_as_percent_of_the_mean_size": 4.3, "mean_absolute_difference_in_changes_between_members_as_percent_of_their_mean_size": 0.0}, "RPBE against r²SCAN+rVV10": {"on_each_member's_sign": {"agree": 3, "disagree": 0}, "on_each_pair's_order": {"agree": 2, "disagree": 0, "too_close_to_tell": 1}, "mean_difference": -1.27, "mean_absolute_difference_as_percent_of_the_mean_size": 38.6, "mean_absolute_difference_in_changes_between_members_as_percent_of_their_mean_size": 243.7}}}]}